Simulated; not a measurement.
{"formula": "Hf5GaSb3", "space_group": "P6_3/mcm", "property": "phonon spectrum", "method": {"name": "harmonic phonons by finite displacements in r²SCAN", "program": "The DFT code for the forces and phonopy 4.13 for the interpolation, with our own scripts for the force constants and sums", "known_error": "In our tests on crystals that r²SCAN makes metals without moments, the entropy at 298 K was typically 2% from the measured one and at worst 13% too low (13 crystals), the highest optical frequency at Γ, without any longitudinal shift, typically 4% and at worst 14% (14), and the zone's boundary wasn't tested."}, "notes": ["The force constants are from frozen waves at 4 distinct wavevectors, on a superlattice that is at least 11 Å across.", "The electrons are smeared by 0.15 eV, which weakens any anomaly that comes from the Fermi surface.", "The sums over the modes are given whether or not the crystal survives to each temperature, and leave out anharmonicity, thermal expansion and the electrons' part.", "The k-points can move a metal's low modes far: in our tests a denser mesh raised one by half in one metal, and made a large imaginary one real in another.", "An instability that the Fermi surface causes between the calculated wavevectors could be missed, as could a weak one to a uniform strain.", "The Debye temperature is that of a Debye spectrum with the same mean frequency, and can lie far from the usual one, which rests on the sound waves.", "The dispersion's lines are in the reciprocal axes of the conventional cell, and run from Γ up to the wave that doubles the primitive cell. A point with * is interpolated, which is least sure for the lowest branches, and can make a real mode imaginary.", "The values leave out spin–orbit coupling."], "structure": {"cell": {"a": 8.583, "c": 5.76}, "sites": [["Hf", "4d", "1/3", "2/3", 0], ["Hf", "6g", 0.2682, 0, 0.25], ["Ga", "2b", 0, 0, 0], ["Sb", "6g", 0.6098, 0, 0.25]], "relaxed_in": "r²SCAN", "starting_structure": "a calculated one from the Materials Cloud three-dimensional crystals database, as copied in the data set Massive Atomic Diversity"}, "values": {"has_imaginary_modes": false, "highest_frequency_cm-1": 238, "optical_frequencies_at_gamma_cm-1": [53, 64, 67, 67, 73, 73, 83, 83, 85, 89, 93, 94, 94, 97, 104, 104, 106, 106, 109, 109, 118, 118, 118, 127, 133, 133, 142, 142, 152, 156, 157, 157, 164, 165, 165, 167, 169, 169, 178, 178, 179, 179, 182, 188, 201, 210, 212, 212, 229, 233, 233], "frequencies_at_zone_boundary_cm-1": {"M": [46, 46, 48, 49, 72, 73, 73, 74, 74, 77, 82, 82, 88, 91, 92, 93, 96, 97, 100, 103, 105, 112, 114, 118, 118, 118, 121, 130, 135, 139, 145, 149, 157, 159, 161, 162, 164, 165, 166, 168, 173, 174, 177, 178, 180, 184, 190, 206, 209, 212, 215, 225, 235, 238], "A": [61, 61, 61, 61, 80, 80, 84, 84, 90, 90, 90, 90, 94, 94, 94, 94, 98, 98, 112, 112, 112, 112, 114, 114, 114, 114, 126, 126, 134, 134, 134, 134, 135, 135, 159, 159, 172, 172, 172, 172, 172, 172, 180, 180, 180, 180, 180, 180, 220, 220, 225, 225, 225, 225], "L": [67, 67, 69, 69, 74, 74, 78, 78, 87, 87, 90, 90, 99, 99, 100, 100, 107, 107, 107, 107, 110, 110, 121, 121, 122, 122, 127, 127, 130, 130, 135, 135, 142, 142, 149, 149, 171, 171, 171, 171, 174, 174, 176, 176, 178, 178, 181, 181, 215, 215, 226, 226, 228, 228]}, "dispersion_cm-1": {"(ζ, 0, 0)": {"ζ = 0": [0, 0, 0, 53, 64, 67, 67, 73, 73, 83, 83, 85, 89, 93, 94, 94, 97, 104, 104, 106, 106, 109, 109, 118, 118, 118, 127, 133, 133, 142, 142, 152, 156, 157, 157, 164, 165, 165, 167, 169, 169, 178, 178, 179, 179, 182, 188, 201, 210, 212, 212, 229, 233, 233], "ζ = 1/4*": [26, 27, 48, 52, 62, 65, 70, 71, 80, 81, 84, 88, 89, 90, 91, 93, 96, 99, 100, 107, 108, 111, 115, 116, 117, 118, 124, 129, 131, 142, 144, 152, 157, 158, 163, 164, 165, 165, 165, 168, 172, 174, 176, 179, 180, 182, 189, 203, 210, 212, 213, 227, 234, 236], "ζ = 1/2": [46, 46, 48, 49, 72, 73, 73, 74, 74, 77, 82, 82, 88, 91, 92, 93, 96, 97, 100, 103, 105, 112, 114, 118, 118, 118, 121, 130, 135, 139, 145, 149, 157, 159, 161, 162, 164, 165, 166, 168, 173, 174, 177, 178, 180, 184, 190, 206, 209, 212, 215, 225, 235, 238]}, "(ζ, ζ, 0)": {"ζ = 0": [0, 0, 0, 53, 64, 67, 67, 73, 73, 83, 83, 85, 89, 93, 94, 94, 97, 104, 104, 106, 106, 109, 109, 118, 118, 118, 127, 133, 133, 142, 142, 152, 156, 157, 157, 164, 165, 165, 167, 169, 169, 178, 178, 179, 179, 182, 188, 201, 210, 212, 212, 229, 233, 233], "ζ = 1/3*": [44, 52, 52, 61, 64, 64, 71, 71, 75, 79, 85, 85, 86, 86, 93, 97, 97, 101, 101, 105, 107, 115, 115, 116, 117, 118, 120, 120, 140, 140, 142, 151, 151, 163, 163, 163, 165, 165, 166, 166, 171, 178, 178, 178, 181, 181, 190, 207, 207, 214, 214, 225, 237, 237], "ζ = 1/2": [46, 46, 48, 49, 72, 73, 73, 74, 74, 77, 82, 82, 88, 91, 92, 93, 96, 97, 100, 103, 105, 112, 114, 118, 118, 118, 121, 130, 135, 139, 145, 149, 157, 159, 161, 162, 164, 165, 166, 168, 173, 174, 177, 178, 180, 184, 190, 206, 209, 212, 215, 225, 235, 238]}, "(0, 0, ζ)": {"ζ = 0": [0, 0, 0, 53, 64, 67, 67, 73, 73, 83, 83, 85, 89, 93, 94, 94, 97, 104, 104, 106, 106, 109, 109, 118, 118, 118, 127, 133, 133, 142, 142, 152, 156, 157, 157, 164, 165, 165, 167, 169, 169, 178, 178, 179, 179, 182, 188, 201, 210, 212, 212, 229, 233, 233], "ζ = 1/4*": [33, 33, 65, 66, 70, 74, 74, 79, 79, 83, 83, 85, 94, 97, 97, 98, 98, 99, 103, 103, 103, 111, 114, 114, 115, 115, 123, 123, 133, 135, 135, 153, 154, 154, 154, 160, 163, 163, 170, 174, 174, 176, 178, 178, 180, 180, 190, 199, 203, 216, 216, 227, 231, 231], "ζ = 1/2": [61, 61, 61, 61, 80, 80, 84, 84, 90, 90, 90, 90, 94, 94, 94, 94, 98, 98, 112, 112, 112, 112, 114, 114, 114, 114, 126, 126, 134, 134, 134, 134, 135, 135, 159, 159, 172, 172, 172, 172, 172, 172, 180, 180, 180, 180, 180, 180, 220, 220, 225, 225, 225, 225]}}, "density_of_states": {"bin_width_cm-1": 20, "percent_of_modes": [0, 1, 3, 11, 15, 17, 10, 8, 18, 5, 5, 7]}, "mean_frequency_cm-1": 133, "mean_frequency_by_element_cm-1": {"Hf": 115, "Ga": 195, "Sb": 143}, "debye_temperature_of_the_mean_frequency_K": 256, "widest_gap_cm-1": 0, "zero_point_energy_meV_per_atom": 24.8, "vibrational_free_energy_meV_per_atom": {"50 K": 24, "100 K": 19, "200 K": -4, "298 K": -38, "600 K": -188, "1000 K": -446}, "vibrational_entropy_J_per_K_mol_atoms": {"50 K": 4.6, "100 K": 14.4, "200 K": 29.0, "298 K": 38.4, "600 K": 55.4, "1000 K": 68.1}, "isochoric_heat_capacity_J_per_K_mol_atoms": {"50 K": 9.6, "100 K": 18.3, "200 K": 22.9, "298 K": 24.0, "600 K": 24.7, "1000 K": 24.9}, "isochoric_specific_heat_at_298_K_J_per_g_K": 0.163, "mean_on_site_force_constant_N_per_m": {"Hf": 158, "Ga": 167, "Sb": 159}, "rms_displacement_along_one_axis_at_298_K_Å": {"Hf": 0.07, "Ga": 0.071, "Sb": 0.069}, "rms_displacement_along_one_axis_at_0_K_Å": {"Hf": 0.031, "Ga": 0.038, "Sb": 0.033}, "rms_displacement_by_axis_at_298_K_Å": {"Hf": {"c": 0.067, "perpendicular to c": 0.071}, "Ga": {"c": 0.077, "perpendicular to c": 0.068}, "Sb": {"c": 0.071, "perpendicular to c": 0.068}}}, "ground_state": {"method": "r²SCAN", "program": "dft", "energy_above_hull_meV_per_atom": 0, "magnetic_order": "none"}, "notes_on_the_results": {"notes": ["The zone's boundary is listed only where a wave doubles the cell. The softest mode there has 65% of its kinetic energy on Hf and 25% on Sb, and moves the atoms mostly perpendicular to c.", "The spectrum has no gap wider than 6 cm⁻¹.", "The remaining notes are on the crystal's structure and ground state.", "Spin–orbit coupling takes the ground state's density of states at the Fermi level from 0.35 to 0.28 per eV per atom."]}, "run_times": {"this_property": ["r²SCAN single point, 30 runs: from 17 s (18 atoms, 360 k-points) to 16 min (36 atoms, 180 k-points) on 16 vCPUs, summing to 3.1 h.", "phonopy, phonon spectrum and thermal properties from given force constants (18 atoms): 3 s on 4 vCPUs (AMD EPYC).", "phonopy, phonon density of states from given force constants (18 atoms): 2 s on 4 vCPUs (AMD EPYC).", "phonopy, phonon dispersion from given force constants (18 atoms): 2 s on 4 vCPUs (AMD EPYC).", "Together these used 50 vCPU-hours."]}}